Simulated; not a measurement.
{"formula": "La3RuAl", "space_group": "P-1", "property": "optical response and colour of a metal", "method": {"name": "r²SCAN", "program": "dft", "known_error": "In our tests on 21 metals, its reflectance near 633 nm missed the measured one by 4 percentage points in the median, but by 19 to 28 in copper, TiN and AuAl₂, and in an earlier test by 38 in VN."}, "notes": ["The spectrum is that of independent particles, without local fields or spin–orbit coupling. The free electrons' damping isn't calculated, but taken as 0.1 eV. The transitions between bands are smeared by 0.1 eV, and their lifetimes, which would smooth peaks and dips, are left out.", "A reflectance is a flat surface's at normal incidence, and the colour is that of its mirror reflection in daylight. They and ε are means over polarisations. The film is free-standing and has that mean ε, and the sunlight is AM1.5G. The sphere is far smaller than the wavelength, and a value for a range is a mean over photon energy.", "r²SCAN misplaces the f levels of La, so the transitions from or to them are unreliable.", "The lowest plasmon is taken as the first energy at which ε₁ rises through zero with an ε₂ under 2, or under 5 if that zero is sharp. The strongest peak of energy loss can lie far higher. Over 8 eV ε₁ often grazes zero, so the plasmon can be many eV wide, and another zero could have counted. Its energy hasn't been tested against measurement.", "The remaining notes are on the crystal's structure and ground state.", "The crystal's structure is within 0.1 Å of space group C2/m."], "structure": {"cell": {"a": 5.498, "b": 6.457, "c": 9.6, "alpha": 108.91, "beta": 90.11, "gamma": 115.07}, "sites": [["La", "2i", 0.1181, 0.2369, 0.2529], ["La", "2i", 0.1468, 0.2928, 0.6374], ["La", "2i", 0.3723, 0.7458, 0.0737], ["Ru", "2i", 0.0999, 0.197, 0.9339], ["Al", "2i", 0.413, 0.8264, 0.5595]], "relaxed_in": "r²SCAN", "starting_structure": "a calculated one from the Alexandria database"}, "values": {"unscreened_plasma_energy_of_free_electrons_eV": 2.18, "least_unscreened_plasma_energy_over_polarisations_eV": 1.88, "polarisation_of_plasmon_and_onset": "in the direction in which the crystal conducts best", "lowest_plasmon_eV": 11.51, "interband_onset_eV": null, "reflectance_percent": {"450 nm": 55, "550 nm": 56, "633 nm": 57, "650 nm": 58}, "permittivity_at_633_nm": {"ε1": -3.1, "ε2": 21}, "interband_ε2": {"0.5 eV": 83, "0.75 eV": 54, "1 eV": 36, "1.25 eV": 32, "1.5 eV": 30, "2 eV": 20, "3 eV": 15, "5 eV": 7.4}, "plasmonic_quality_−ε1/ε2_at_633_nm": 0.15, "colour_CIELAB": {"L*": 79, "a*": 0, "b*": 1, "C*": 1}, "sunlight_absorbed_by_an_opaque_piece_percent": 40, "daylight_through_a_10_nm_film_percent": 22, "width_of_hyperbolic_range_eV": 0.0, "absorption_of_a_small_sphere_in_water_um2_per_um3": {"400 to 700 nm": 15, "700 to 1350 nm": 4.7}, "mean_interband_ε2_from_800_to_2500_nm": 43}, "ground_state": {"method": "r²SCAN", "program": "dft", "energy_above_hull_meV_per_atom": 89, "magnetic_order": "none"}, "notes_on_the_results": {"notes": ["The free electrons' plasma energy is 2.18 eV (2.5 nearly perpendicular to the ab plane, 2.1 along a and 1.9 at 26° from b). The plasmon is given for light polarised in the direction in which the crystal conducts best. With the transitions between bands, the lowest plasmon lies at 11.51 eV, where that polarisation's ε₁ rises through zero and ε₂, with the free electrons' part, is 0.51.", "For light polarised in the direction in which the crystal conducts best, the ε₂ of the transitions between bands is already over 1 at 0.3 eV, the lowest energy that is looked at, so no onset is given. A clear window, in which it stays under 1 just above the plasmon, is looked for only where the plasmon lies under 5 eV.", "At 633 nm, by axis, ε is −8.0 + 22i at 26° from b, −1.1 + 22i nearly perpendicular to the ab plane and −0.10 + 18i along a. Depending on the polarisation, the reflectance runs from 52 to 62%, a contrast of 10 points.", "The absorption of a small sphere of it in water has no strong, clear peak between 0.5 and 5 eV, but rises to 72 μm² per μm³ by 5 eV. The sphere's plasmon needs ε₁ near −3.5 and a small ε₂.", "From 0.81 eV to 1.84 eV, ε₁ is negative for one polarisation and positive for another, and that is the widest of several such stretches. But to count as hyperbolic it has to be larger in size than ε₂ in both, and no such range is 0.05 eV wide. Within that stretch it comes nearest at 1.09 eV, where ε is −9.0 + 30i at 37° from c and 9.8 + 34i at 29° from b."]}, "run_times": {"this_property": ["r²SCAN single point with independent-particle optics (10 atoms, 224 k-points, 214 bands, k·p interpolation between the k-points): 1.7 min on 16 vCPUs (Intel Xeon)."]}}